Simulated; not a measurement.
{"formula": "AgInO(SeO4)", "space_group": "C2/c", "property": "elastic stiffness", "method": {"name": "r²SCAN, from the stresses under small strains with the atoms relaxed, at 0 K", "program": "dft", "known_error": "In our tests of r²SCAN on semiconductors and insulators without moments, the bulk modulus was typically 6% from the measured one (167 crystals), and the shear modulus 4%, mostly too high (57)."}, "notes": ["The remaining notes are on the crystal's structure and ground state.", "r²SCAN puts Cu's and Ag's filled d levels too high, so such a compound's gap is typically 0.8 to 1.5 eV too narrow, and can close."], "caution": "Some of these results are doubtful; see the notes after them.", "values": {"bulk_modulus_GPa": null, "shear_modulus_GPa": null, "young_modulus_GPa": null, "poisson_ratio": null, "elastically_stable": null, "elastic_constants_GPa": null, "density_g_per_cm3": 5.63}, "structure": {"cell": {"a": 7.292, "b": 9.23, "c": 7.339, "beta": 114.29}, "sites": [["Ag", "4e", 0, 0.3261, 0.25], ["In", "4a", 0, 0, 0], ["Se", "4e", 0, 0.6719, 0.25], ["O", "4e", 0, 0.0844, 0.25], ["O", "8f", 0.1031, 0.2256, 0.6331], ["O", "8f", 0.1683, 0.436, 0.9147]], "relaxed_in": "r²SCAN", "starting_structure": "a calculated one from the Alexandria database"}, "ground_state": {"method": "r²SCAN", "program": "dft", "energy_above_hull_meV_per_atom": 47, "magnetic_order": "none"}, "notes_on_the_results": {"notes": ["A strain of about 1% moves atoms by up to 0.28 Å, too far for the stresses to be taken as linear in it, so there are no reliable elastic constants. The crystal is very soft along that motion, or unstable. Atoms of the site O3, counting that element's sites in the structure's order, move furthest, one of them roughly along [012], under the strain ε₂ = +1%, ε₄ = −1.5% (x along a and y in the plane of a and b).", "A linear fit to the stresses all the same gives, in GPa, C₁₁ = 75.4, C₁₂ = 45.6, C₁₃ = 37.2, C₂₂ = 152, C₂₃ = 63.8, C₃₃ = 122, C₄₄ = −9.4, C₅₅ = 33.2, C₆₆ = 8.6, C₁₅ = 12.3, C₂₅ = 2.5, C₃₅ = −20.0, C₄₆ = −11.1 (atoms relaxed under strains of about 1%, x along a and y in the plane of a and b). By those the crystal would be mechanically unstable, but such a fit can't show that it is. These numbers may be far off, and don't count as results."]}, "run_times": {"this_property": ["r²SCAN relaxation in a fixed cell for the elastic constants, 8 runs (16 atoms, 100 k-points): from 10 s (5 steps) to 39 s (9 steps) on 16 vCPUs (AMD EPYC), summing to 3.0 min."]}}